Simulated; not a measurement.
{"formula": "GdFe2Si2", "space_group": "I4/mmm", "property": "surface energy and work function", "of": {"face": "(1 0 1)", "termination": "half a plane of Gd, with Fe at 0.91 Å beneath it as cut"}, "method": {"name": "r²SCAN on a slab", "program": "dft", "known_error": "In our r²SCAN tests on four faces of Fe and Ni, work functions were 0.25 to 1.0 eV too low, and Fe's mean surface energy matched measurement; other magnets' are untested."}, "notes": ["The slab was started in the crystal's magnetic order, and no other was tried at the face.", "The surface stress is rough: in our test on one face of a metal, it went from 0.8 to 1.9 N/m with the mesh and the thickness.", "The moments are sizes, for each element's outermost atoms, however deep those lie. Each is within a sphere whose radius is about 0.4 of its atom's shortest bond, so a change in that bond at the face changes the value by that alone.", "The cut leaves half of one plane on each side, and a face that ends in a whole plane can have very different values.", "The cut breaks 18.5 Gd–Fe (3.26 Å), 18.5 Gd–Si (3.00 Å), 9.2 Fe–Fe (2.74 Å) and 9.2 Fe–Si (2.40 Å) bonds per nm², for the two new faces together.", "The slab is bare and stoichiometric. A learned potential (PET-OMat, with Tb for Gd) chose its cut and starting positions, from which r²SCAN relaxed it. A reconstruction may have been missed, and no other thickness was tried.", "The remaining notes are on the crystal's structure and ground state.", "r²SCAN can give a metal moments that are too large, or that the real one lacks, and can choose the wrong order."], "structure": {"cell": {"a": 3.88, "c": 10.48}, "sites": [["Gd", "2a", 0, 0, 0], ["Fe", "4d", 0, 0.5, 0.25], ["Si", "4e", 0, 0, 0.3842]], "relaxed_in": "r²SCAN", "starting_structure": "a calculated one from the Materials Project", "slab": {"atoms": 30, "thickness_A": 10.9, "surface_cell": {"a": 3.88, "b": 11.17, "gamma": 90.0}}}, "values": {"surface_energy_J_per_m2": 1.97, "work_function_eV": 3.05, "tensile_surface_stress_averaged_over_directions_N_per_m": 0.0, "outer_atoms_move_out_from_slab_middle_A": {"Gd": -0.25}, "moment_within_spheres_of_topmost_atoms_μB": {"Gd": 7.08, "Fe": {"least": 2.37, "greatest": 2.71}}, "their_moment_within_spheres_in_the_crystal_μB": {"Gd": 7.08, "Fe": 2.56}}, "ground_state": {"method": "r²SCAN", "program": "dft", "energy_above_hull_meV_per_atom": 0, "magnetic_order": "ferromagnetic"}, "notes_on_the_results": {"notes": ["Another cut of this face gives 1.96 J/m², as the mean of its two sides."]}, "run_times": {"this_property": ["The learned potential PET-OMat, first guess at the structure, which DFT may not use (5 atoms): 7 s on 4 vCPUs (Intel Xeon).", "The learned potential PET-OMat, screening and relaxations of candidate slabs, 3 runs (at most 96 atoms): from 18 s (1 face) to 2.6 min (13 faces) on 16 vCPUs, summing to 3.8 min.", "r²SCAN relaxation in a fixed cell, 5 runs (spin-polarised, cell with vacuum): from 62 s (15 atoms, 100 k-points, 5 steps) to 4.4 min (25 atoms, 50 k-points, 6 steps) on 16 vCPUs (Intel Xeon), summing to 12 min.", "r²SCAN single point, 8 runs (spin-polarised): from 40 s (5 atoms, 3,528 k-points) to 3.6 min (25 atoms, 98 k-points, cell with vacuum) on 16 vCPUs (Intel Xeon), summing to 15 min.", "r²SCAN single point, 2 runs (5 atoms, spin-polarised): 2.4 min (2,548 k-points) and 4.3 min (2,450 k-points) on 4 vCPUs (Intel Xeon).", "Together these used 8.6 vCPU-hours.", "These runs were for 5 cuts of its faces together."]}}